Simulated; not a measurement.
{"formula": "Hf2Pd2Ag2InAl", "space_group": "P-4m2", "property": "plasma frequency and Fermi velocity", "method": {"name": "r²SCAN", "program": "The DFT code and BoltzTraP2 26.3.1", "known_error": "In our tests on 28 metals, its plasma frequencies missed the measured ones by 13% in the median and were mostly too high, most of all in the magnets Fe and FeSn, at 1.7 and 2.6 times the measured."}, "notes": ["BoltzTraP2 interpolated the bands from 144 irreducible k-points. The sums over the Fermi surface are at 300 K, without spin–orbit coupling. The plasma frequency is Drude's, unscreened. All electrons are taken to have one mean free path λ, which isn't calculated. Correlations that make electrons heavier are left out."], "values": {"plasma_frequency_eV": 4.06, "rms_fermi_velocity_1e5_m_per_s": 5.71, "resistivity_times_mean_free_path_1e-16_ohm_m2": 17.7, "lowest_plasma_frequency_eV": 3.76, "highest_plasma_frequency_eV": 4.2, "resistivity_times_mean_free_path_along_best_axis_1e-16_ohm_m2": 16.6, "resistivity_times_mean_free_path_along_worst_axis_1e-16_ohm_m2": 20.4}, "structure": {"cell": {"a": 4.584, "c": 6.678}, "sites": [["Hf", "1a", 0, 0, 0], ["Hf", "1c", 0.5, 0.5, 0.5], ["Pd", "2g", 0, 0.5, 0.2675], ["Ag", "2g", 0, 0.5, 0.7395], ["In", "1b", 0.5, 0.5, 0], ["Al", "1d", 0, 0, 0.5]], "relaxed_in": "r²SCAN", "starting_structure": "a calculated one from the Open Quantum Materials Database"}, "ground_state": {"method": "r²SCAN", "program": "dft", "energy_above_hull_meV_per_atom": 73, "magnetic_order": "none"}, "notes_on_the_results": {"notes": ["The plasma frequency is 4.20 eV in the ab plane and 3.76 along c, with a root mean square of 4.06. On their own k-mesh, these sums have 0.34 states per eV and atom at the Fermi level.", "The resistivity times λ is 16.6 × 10⁻¹⁶ Ω m² in the ab plane and 20.4 along c, with a harmonic mean of 17.7."]}, "run_times": {"this_property": ["r²SCAN single point with band energies, 2 runs (8 atoms, 288 k-points): 22 s (bands at 60 k-points) and 32 s (bands at 144 k-points) on 4 vCPUs (AMD EPYC).", "r²SCAN single point with band energies (8 atoms, 288 k-points, bands at 320 k-points): 21 s on 16 vCPUs (AMD EPYC).", "BoltzTraP2, band interpolation and Boltzmann transport, 2 runs (8 atoms, 5 bands): 4 s (60 irreducible k-points) and 4 s (144 irreducible k-points) on 4 vCPUs (AMD EPYC).", "Together these used 9.7 vCPU-minutes."]}}